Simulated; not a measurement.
{"material": "amorphous SiO₂/largely crystalline HfO₂ with an oxide layer of 75% Al and 25% Li", "family": "dipole layers between amorphous silica and largely crystalline hafnia", "design": {"dopant": "Al", "codopant": "Li", "share": 25}, "added_cations_1e14_per_cm2": {"Al": 5.44, "Li": 1.81}, "method": "Learned potentials made this structure. NEP89 quenched the two films, and PET-MAD relaxed them, and then, with every mass set to 25 u, melted the middle of the stack at 5000 K, held it at 3200 K for 4.5 ps, cooled it to 1400 K in 9 ps and then to 100 K, and relaxed it. r²SCAN at 500 eV (PAW, Γ point, dipole correction) then relaxed it for up to 12 steps, towards 0.12 eV/Å. Atoms tagged 0 stayed where the potentials put them, and those tagged 2 moved as one body. The undoped stacks' and crystalline oxides' values were calculated beforehand in the DFT code, with the same PAW files. A threshold shift is the vacuum step of a blank, which is the same stack with a layer of HfO₂, less this stack's.", "check_against_measurements": "This method missed its check: for six elements, differences between mean shifts were 0.32 V off, where 0.25 was allowed and predicting no change gives 0.44. That supports a large change's direction, and not its size. The other quantities are unchecked. Measured with Al alone, in other stacks: +40 mV for each 10¹⁴/cm² (Suarez-Segovia et al., IEEE Electron Device Letters), and +0.12 V for 0.56 nm of its oxide (Zheng et al., IEEE Transactions on Electron Devices, 2022). No measured shift was compared for Li.", "limits": "There is no silicon channel, gate metal or fixed charge, and the layer was put at the interface by hand. The potentials have no explicit long-range electrostatics. PET-MAD's energies favour large dipoles more than r²SCAN's do, so it probably exaggerates differences between layers. The slab's free faces can set its gap. The melt's height is fixed by an assumed volume for each oxide, which the added thickness mostly repeats.", "note": "This is one small glass. Its step scatters from glass to glass by 0.6 to 1.2 V, depending on the layer, so only the mean of many is a prediction. A state's shares are as the DFT code divides it among the atoms, and another division would give other shares.", "zero_of_the_shifts": "The blank only adds HfO₂ to HfO₂, which should shift nothing, yet its vacuum step lies 0.26 ± 0.05 V from that of the stack with no layer, for an unknown cause. So the zero of these shifts is unsure by about that much, and those from the blank were mostly more negative than the measured ones.", "threshold_shift_of_all_cells_V": {"mean": -0.305, "standard_error": 0.081, "cells": 128, "mean_from_the_stack_with_no_layer": -0.041}, "r2SCAN": {"vacuum_step_hafnia_less_silica_eV": -1.348, "slab_gap_eV": 3.42, "highest_filled_state_shares": {"O": 0.94, "Si": 0.0, "Hf": 0.01, "Al": 0.04, "Li": 0.0}, "lowest_empty_state_shares": {"O": 0.39, "Si": 0.0, "Hf": 0.61, "Al": 0.0, "Li": 0.0}, "threshold_shift_V": -0.018, "largest_force_left_eV_per_angstrom": 0.071, "dopants": {"Al": {"effective_coordination_number": 4.02, "oxygen_bond_angstrom": 1.787, "share_of_its_oxygens_on_Si": 0.5, "share_of_its_oxygens_on_Hf": 0.44}, "Li": {"effective_coordination_number": 2.6, "oxygen_bond_angstrom": 1.938, "share_of_its_oxygens_on_Si": 0.83, "share_of_its_oxygens_on_Hf": 0.17}}, "Si_O_Si_bridges": 42, "oxygens_on_one_Si": 12, "O_O_bonds": 0}, "structure_from_the_learned_potentials": {"cell_angstrom": [10.5, 10.5, 28.0], "elements": "O O O O O Si Si O Si Si Si Si O O O O O O Si O O O Si O Si Si O Si Si O O O O O O Si O O O O Si O O O O Si Si Si O O O Si Si Si O O O O O O O Si O O O Si O O Si Si O O Hf O O O Hf Hf O O O O Hf O O Hf O O Hf O Hf O O O Hf O O O O O Hf Hf O O O O O O O Hf O O O O O O O Hf Hf Hf Hf O O O O O Hf O O Hf Hf O O Hf Hf O O Hf Hf O Hf Hf O O O O O O Al Al O Li O O O Li O Al Al O Al Al", "tags": "000111011101001011000011101100111010001100010100101011000010011110001111122112112121112111222211122221122222211211121122211122222212112112111221111111111111111111", "positions_angstrom": [[0.65, 7.372, 8.48], [7.923, 1.244, 8.709], [8.606, 9.774, 5.696], [1.268, 4.025, 12.136], [2.922, 0.028, 10.682], [7.66, 6.886, 9.874], [7.054, 9.508, 6.139], [6.582, 7.732, 10.718], [7.984, 2.825, 9.109], [5.272, 7.531, 11.649], [3.577, 5.791, 7.071], [5.298, 8.596, 14.545], [9.646, 9.429, 8.004], [1.666, 3.479, 5.144], [9.039, 7.721, 9.994], [0.365, 2.667, 7.242], [9.791, 5.452, 11.622], [5.24, 0.056, 9.509], [6.63, 6.561, 6.874], [2.725, 1.775, 6.766], [2.504, 6.864, 6.472], [7.392, 6.573, 8.319], [1.018, 2.418, 12.247], [0.969, 1.704, 10.79], [8.396, 1.973, 15.514], [6.426, 0.661, 8.446], [7.827, 0.883, 11.993], [8.63, 4.437, 11.235], [10.016, 9.482, 6.436], [9.395, 3.806, 5.371], [9.15, 3.404, 10.065], [7.552, 5.433, 10.559], [4.565, 8.968, 11.548], [0.58, 0.2, 6.252], [5.592, 2.05, 12.725], [1.262, 1.297, 7.255], [8.175, 3.65, 7.684], [7.003, 2.709, 5.445], [6.69, 2.683, 10.222], [4.348, 6.367, 10.928], [0.353, 3.848, 6.095], [1.536, 0.612, 8.684], [5.041, 6.431, 7.163], [2.368, 1.918, 12.987], [3.737, 4.37, 6.325], [4.09, 9.532, 10.116], [5.783, 1.675, 5.754], [3.136, 2.977, 5.76], [7.84, 3.562, 12.36], [4.432, 2.27, 5.027], [10.211, 1.813, 12.919], [7.929, 3.869, 6.098], [3.084, 6.552, 9.848], [1.395, 0.293, 10.206], [6.676, 9.743, 7.712], [6.801, 7.912, 5.969], [5.627, 1.62, 7.389], [6.175, 0.134, 5.312], [5.603, 7.477, 13.258], [0.434, 5.36, 6.712], [0.163, 8.031, 6.019], [10.211, 8.5, 9.214], [0.451, 9.464, 10.323], [9.382, 3.22, 15.253], [3.895, 8.205, 15.258], [0.928, 6.899, 6.925], [2.892, 5.455, 8.502], [7.207, 5.324, 5.987], [6.962, 2.239, 11.842], [0.881, 5.592, 11.949], [1.764, 6.234, 10.723], [3.412, 8.173, 9.374], [0.298, 2.94, 17.38], [1.609, 0.231, 20.96], [10.353, 8.336, 22.97], [6.926, 4.151, 19.182], [6.704, 7.858, 17.501], [3.356, 1.648, 21.444], [10.292, 9.346, 19.224], [1.974, 9.01, 17.803], [6.857, 0.278, 22.915], [1.773, 3.024, 15.827], [10.354, 6.896, 21.447], [0.193, 8.145, 15.553], [5.241, 1.322, 17.342], [8.671, 5.328, 18.688], [5.104, 8.011, 21.156], [4.738, 8.909, 18.034], [1.488, 0.06, 18.921], [6.781, 2.214, 15.374], [5.105, 9.484, 22.545], [8.616, 5.482, 20.961], [3.355, 0.278, 22.916], [8.602, 8.008, 21.159], [3.344, 2.334, 17.176], [7.688, 4.569, 16.867], [8.597, 7.13, 17.466], [6.851, 8.337, 22.973], [5.105, 2.762, 21.153], [6.857, 5.527, 22.916], [5.106, 4.234, 22.544], [1.421, 5.388, 18.843], [9.569, 9.848, 16.96], [10.358, 5.527, 22.92], [3.356, 5.529, 22.918], [3.356, 8.338, 22.971], [8.616, 0.231, 20.961], [1.608, 5.481, 20.961], [10.358, 0.276, 22.918], [0.009, 8.014, 17.578], [10.194, 4.036, 19.131], [8.606, 2.76, 21.158], [2.107, 3.638, 18.252], [1.095, 0.31, 14.94], [1.68, 6.608, 17.268], [1.605, 8.009, 21.16], [3.353, 6.335, 19.266], [3.378, 7.69, 17.095], [3.354, 6.899, 21.445], [6.853, 6.898, 21.447], [1.606, 9.484, 22.546], [6.948, 1.456, 19.273], [1.597, 1.247, 17.386], [8.776, 0.61, 14.769], [5.11, 0.235, 20.96], [10.357, 3.087, 22.968], [8.606, 9.482, 22.546], [6.854, 3.088, 22.969], [1.608, 2.759, 21.156], [1.608, 4.233, 22.545], [8.815, 0.182, 18.694], [3.358, 3.087, 22.97], [7.128, 9.524, 18.55], [5.196, 5.374, 18.884], [6.855, 1.65, 21.445], [10.341, 6.666, 19.289], [9.656, 9.192, 13.494], [8.609, 4.233, 22.545], [5.306, 0.104, 18.872], [6.558, 8.168, 15.511], [6.656, 2.861, 17.669], [10.357, 1.646, 21.444], [5.107, 5.484, 20.959], [3.413, 1.086, 19.217], [10.234, 4.971, 16.985], [8.606, 1.842, 17.191], [6.781, 6.69, 19.275], [0.932, 6.626, 13.159], [10.202, 9.875, 15.234], [5.426, 1.372, 14.421], [10.385, 1.453, 19.221], [7.249, 6.887, 14.248], [3.868, 1.732, 15.219], [5.123, 6.514, 17.228], [8.939, 6.21, 14.5], [3.854, 1.465, 11.953], [5.451, 10.142, 14.183], [9.035, 4.93, 15.685], [2.113, 1.652, 14.704], [4.784, 3.774, 17.704], [9.165, 0.397, 13.007], [10.168, 7.448, 14.031]]}, "structure_after_r2SCAN": {"cell_angstrom": [10.5, 10.5, 28.0], "elements": "O O O O O Si Si O Si Si Si Si O O O O O O Si O O O Si O Si Si O Si Si O O O O O O Si O O O O Si O O O O Si Si Si O O O Si Si Si O O O O O O O Si O O O Si O O Si Si O O Hf O O O Hf Hf O O O O Hf O O Hf O O Hf O Hf O O O Hf O O O O O Hf Hf O O O O O O O Hf O O O O O O O Hf Hf Hf Hf O O O O O Hf O O Hf Hf O O Hf Hf O O Hf Hf O Hf Hf O O O O O O Al Al O Li O O O Li O Al Al O Al Al", "tags": "000111011101001011000011101100111010001100010100101011000010011110001111122112112121112111222211122221122222211211121122211122222212112112111221111111111111111111", "positions_angstrom": [[0.65, 7.372, 8.48], [7.923, 1.244, 8.709], [8.606, 9.774, 5.696], [1.429, 3.999, 12.182], [2.988, -0.02, 10.662], [7.72, 6.885, 9.86], [7.054, 9.508, 6.139], [6.626, 7.74, 10.659], [8.046, 2.823, 9.112], [5.376, 7.514, 11.654], [3.577, 5.791, 7.071], [5.654, 8.566, 14.542], [9.646, 9.429, 8.004], [1.666, 3.479, 5.144], [9.08, 7.736, 9.996], [0.365, 2.667, 7.242], [9.958, 5.437, 11.61], [5.294, 0.059, 9.548], [6.63, 6.561, 6.874], [2.725, 1.775, 6.766], [2.504, 6.864, 6.472], [7.392, 6.573, 8.319], [1.235, 2.389, 12.284], [1.136, 1.721, 10.807], [8.771, 1.958, 15.514], [6.426, 0.661, 8.446], [8.07, 0.876, 12.008], [8.793, 4.44, 11.203], [10.016, 9.482, 6.436], [9.395, 3.806, 5.371], [9.262, 3.41, 10.006], [7.691, 5.447, 10.58], [4.638, 8.943, 11.576], [0.58, 0.2, 6.252], [5.848, 2.027, 12.777], [1.262, 1.297, 7.255], [8.175, 3.65, 7.684], [7.003, 2.709, 5.445], [6.819, 2.698, 10.284], [4.442, 6.342, 10.945], [0.353, 3.848, 6.095], [1.536, 0.612, 8.684], [5.041, 6.431, 7.163], [2.619, 1.918, 12.984], [3.737, 4.37, 6.325], [4.164, 9.494, 10.135], [5.783, 1.675, 5.754], [3.136, 2.977, 5.76], [8.066, 3.556, 12.36], [4.432, 2.27, 5.027], [10.446, 1.756, 12.958], [7.929, 3.869, 6.098], [3.178, 6.526, 9.856], [1.469, 0.289, 10.211], [6.676, 9.743, 7.712], [6.801, 7.912, 5.969], [5.627, 1.62, 7.389], [6.175, 0.134, 5.312], [5.841, 7.457, 13.231], [0.434, 5.36, 6.712], [0.163, 8.031, 6.019], [10.242, 8.519, 9.215], [0.5, 9.473, 10.32], [9.765, 3.195, 15.25], [4.273, 8.194, 15.298], [0.928, 6.899, 6.925], [2.892, 5.455, 8.502], [7.207, 5.324, 5.987], [7.191, 2.227, 11.873], [1.04, 5.556, 11.969], [1.865, 6.209, 10.721], [3.505, 8.139, 9.378], [0.711, 2.919, 17.397], [2.054, 0.222, 20.952], [10.798, 8.327, 22.962], [7.35, 4.13, 19.198], [7.137, 7.842, 17.472], [3.802, 1.638, 21.436], [10.72, 9.333, 19.224], [2.411, 8.99, 17.818], [7.303, 0.268, 22.907], [2.171, 3.025, 15.837], [10.8, 6.887, 21.439], [0.552, 8.125, 15.544], [5.659, 1.295, 17.324], [9.094, 5.318, 18.686], [5.55, 8.001, 21.149], [5.18, 8.872, 18.057], [1.92, 0.05, 18.911], [7.157, 2.207, 15.362], [5.551, 9.474, 22.537], [9.062, 5.473, 20.953], [3.801, 0.269, 22.909], [9.048, 7.999, 21.151], [3.756, 2.334, 17.172], [8.099, 4.544, 16.886], [9.025, 7.116, 17.462], [7.297, 8.327, 22.965], [5.55, 2.753, 21.145], [7.302, 5.518, 22.908], [5.551, 4.224, 22.536], [1.85, 5.373, 18.841], [10.014, 9.855, 16.971], [10.804, 5.518, 22.912], [3.801, 5.519, 22.91], [3.802, 8.329, 22.963], [9.062, 0.221, 20.953], [2.053, 5.471, 20.953], [10.803, 0.267, 22.91], [0.44, 8.003, 17.574], [10.617, 4.022, 19.131], [9.051, 2.75, 21.15], [2.521, 3.621, 18.252], [1.44, 0.316, 14.939], [2.1, 6.589, 17.265], [2.05, 8.0, 21.152], [3.792, 6.334, 19.248], [3.808, 7.656, 17.138], [3.799, 6.889, 21.438], [7.298, 6.888, 21.439], [2.051, 9.474, 22.538], [7.368, 1.438, 19.275], [2.022, 1.227, 17.371], [9.099, 0.562, 14.805], [5.556, 0.226, 20.952], [10.803, 3.077, 22.96], [9.051, 9.473, 22.538], [7.299, 3.078, 22.962], [2.054, 2.75, 21.148], [2.053, 4.223, 22.537], [9.244, 0.166, 18.693], [3.803, 3.078, 22.962], [7.56, 9.53, 18.478], [5.636, 5.363, 18.875], [7.3, 1.64, 21.437], [10.78, 6.653, 19.282], [9.944, 9.162, 13.508], [9.054, 4.223, 22.537], [5.739, 0.085, 18.858], [6.933, 8.102, 15.463], [7.07, 2.842, 17.689], [10.802, 1.637, 21.436], [5.552, 5.474, 20.951], [3.843, 1.076, 19.21], [10.638, 4.951, 16.982], [8.999, 1.825, 17.187], [7.219, 6.682, 19.259], [1.157, 6.575, 13.18], [10.57, 9.86, 15.23], [5.787, 1.337, 14.455], [10.819, 1.445, 19.208], [7.506, 6.742, 14.22], [4.222, 1.684, 15.218], [5.565, 6.484, 17.218], [9.232, 6.189, 14.533], [4.108, 1.417, 11.981], [5.833, 10.111, 14.188], [9.426, 4.903, 15.695], [2.469, 1.644, 14.717], [5.204, 3.758, 17.713], [9.399, 0.348, 13.028], [10.434, 7.436, 14.054]]}, "run_times": ["melt and quench of 2 cells with the learned potential PET-MAD, 64 runs (162 atoms): 2,732 to 5,122 s each on 4 vCPUs (AMD EPYC, Intel Xeon).", "r²SCAN relaxation, 128 runs (162 atoms): 128 to 1,038 s each on 16 vCPUs (AMD EPYC, Intel Xeon).", "HSE06 single point, 4 runs (162 atoms): 562 to 957 s each on 16 vCPUs (AMD EPYC, Intel Xeon)."]}